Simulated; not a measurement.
{"formula": "Sr3As4", "space_group": "Fdd2", "property": "point defect", "of": {"defect": "As vacancy", "site": ["As", "16b", 0.0859, 0.3299, 0.4811]}, "method": {"name": "r²SCAN+rVV10 supercell at one k-point, searched from several starting structures in PBEsol, corrected for its size, and set against HSE06's band edges", "program": "VASP 6.6.1, with our DFT code for the band edges and the permittivity, and pydefect 0.10.1 for the correction", "known_error": "This sort of defect wasn't checked systematically, but donors' levels deeper than 0.1 eV were 0.4 eV from measured ones on average, and anion vacancies' 0.6 eV; formation energies were 0.5 eV off for Schottky and Frenkel pairs, nearly all in halides, and a like calculation of neutral oxygen vacancies was 0.8 eV off."}, "caution": "Some of these results are doubtful; see the notes after them.", "structure": {"cell": {"a": 14.845, "b": 17.854, "c": 5.975}, "sites": [["Sr", "8a", 0, 0, 0], ["Sr", "16b", 0.002, 0.1672, 0.4745], ["As", "16b", 0.0859, 0.3299, 0.4811], ["As", "16b", 0.0859, 0.4978, 0.001]], "relaxed_in": "r²SCAN+rVV10", "starting_structure": "a measured one from the Crystallography Open Database"}, "values": {"host_band_gap_eV": 1.14, "stable_charges": [1, 0], "further_charges_may_be_stable": true, "transition_levels": [{"charges": "+1/0", "above_valence_band_eV": 1.12, "below_conduction_band_eV": 0.02, "kind": "shallow donor"}], "formation_energy_with_fermi_level_at_valence_band_top_eV": {"+1": 0.5, "0": 1.62}, "formation_energy_with_fermi_level_in_mid_gap_eV": 1.07, "growth_for_these_energies": {"favours_the_defect": "most", "chemical_potentials_from_elements_at_0_K_eV": {"As": -0.36}, "in_equilibrium_with": ["solid SrAs from the Materials Project"]}, "opposite_growth": {"chemical_potentials_from_elements_at_0_K_eV": {"As": -0.16}, "in_equilibrium_with": ["solid SrAs₃ from the Materials Project"], "adds_to_formation_energy_eV": 0.2}}, "ground_state": {"method": "r²SCAN+rVV10", "program": "our DFT code", "energy_above_hull_meV_per_atom": 0, "magnetic_order": "none"}, "notes_on_the_results": {"notes": ["Charges from +3 to −1 were calculated, in a supercell of 56 atoms whose images lie 12.0 Å apart. There, at one mean-value k-point, away from Γ, VASP relaxed eight defect structures with PBEsol, and then, with r²SCAN+rVV10, the best at each charge that the defect held. A relaxation stops, often at its first step in the second functional, once it is predicted to gain under 4 meV more in the first or 8 meV in the second, and that gain is counted. One that runs out of steps may have up to 50 meV left. The size correction (after Kumagai and Oba) uses a static permittivity of 13.5 to 18.7 by axis. Of two sites it is on the one that is lowest at a charge of +1, by 0.65 eV in PBEsol. Its other charges were started only there, and on another site its levels may differ.", "Aligned by the mean electrostatic potential, HSE06's valence-band top lies 0.17 eV below r²SCAN+rVV10's, and its conduction-band bottom 0.16 eV above r²SCAN+rVV10's, whose gap is 0.81 eV with the supercell's settings. Unless it is said below, a deep level stays put while those edges move, so its depth changes by that edge's shift.", "The level (+1/0) is shallow: no deeper state of its electron was found by a search that began in PBEsol, and a hydrogen-like model with a calculated band mass of 0.44 free-electron masses binds it by roughly 0.025 eV.", "At a charge of +1, its nearest As (at first 2.47 Å away) moves about 0.15 Å inwards.", "A separate search, for the crystal's doping limits, found this defect lower, with a formation energy at the valence-band top of 1.77 eV at a charge of −1, though perhaps on another site. So a stable charge or a level may be missing or wrong here.", "The remaining notes are on the crystal's structure and ground state.", "At its size, the gap in r²SCAN+rVV10 is typically 20 to 40% too narrow, by our tests, and can be under half the real one."]}, "run_times": {"this_property": ["Our DFT code, r²SCAN single point, 2 runs (14 atoms): 14 s (24 k-points) and 41 s (160 k-points) on 4 vCPUs (AMD EPYC).", "Our DFT code, r²SCAN single point with band energies (14 atoms, 81 k-points, bands at 89 k-points): 86 s on 16 vCPUs (Intel Xeon).", "Our DFT code, r²SCAN single point with band energies, 2 runs (14 atoms): 36 s (75 k-points, bands at 4 k-points) and 38 s (81 k-points, bands at 18 k-points) on 4 vCPUs (AMD EPYC).", "Our DFT code, HSE06 single point with band energies (14 atoms, 45 k-points, bands at 3 k-points): 6.7 min on 16 vCPUs (Intel Xeon).", "Our DFT code, r²SCAN DFPT Γ-point phonons, permittivity and Born charges with their ground state (14 atoms, 81 k-points, further k-points of its own for the field's response): 3.0 min on 16 vCPUs (AMD EPYC).", "pydefect, finite-size charge corrections, 7 runs: 2 to 3 s each on 4 vCPUs (Intel Xeon), summing to 15 s.", "Its runs, timed or not, include those on the perfect crystal, and any on an element, but not those behind its hull of competing phases."]}}